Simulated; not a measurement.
{"formula": "Li2FeTeO6", "space_group": "P1", "property": "electric field gradients and quadrupole couplings", "method": {"name": "r²SCAN+U (U = 2.5 eV on Fe)", "program": "dft", "known_error": "In our tests on 74 crystals, none a known magnet or with a U, 83 quadrupole couplings lay typically 10% from the measured ones, but small ones can be far off, and in four salts with nearly degenerate d orbitals Fe's Mössbauer splittings were mostly 1.6 to 3 times too large."}, "notes": ["The gradients are for atoms at rest. Vzz is the tensor's principal value of largest size. A coupling is the size of eQVzz/h, for the isotope's tabulated quadrupole moment Q (Stone, IAEA, INDC(NDS)-0833, 2021). A site's number counts its element's sites in the structure's order.", "Spin–orbit coupling is left out, which can move the gradients at and beside Te. In our tests it moved some heavy elements' by next to nothing, and Bi's in Bi₂Se₃ by over half.", "The gradients are those of the magnetic state, whose order, uneven filling of the orbitals or slight distortion can give a site a gradient or an asymmetry that the structure's symmetry forbids. Where it makes a site's atoms differ, the largest is given. An NQR line leaves out the hyperfine field of that order, which would split it.", "The remaining notes are on the crystal's structure and ground state.", "In our tests on oxides, the gap in r²SCAN with a U missed measured ones by 0.5 eV on average, and was about as often too wide as too narrow.", "r²SCAN+U can choose the wrong magnetic order, or give one to a crystal that really has none."], "caution": "Some of these results are doubtful; see the notes after them.", "structure": {"cell": {"a": 4.966, "b": 5.015, "c": 5.236, "alpha": 61.95, "beta": 89.9, "gamma": 61.78}, "sites": [["Li", "1a", 0, 0, 0], ["Li", "1a", 0.4838, 0.0253, 0.4794], ["Fe", "1a", 0.2121, 0.5739, 0.6306], ["Te", "1a", 0.7079, 0.5818, 0.1243], ["O", "1a", 0.0843, 0.4797, 0.3508], ["O", "1a", 0.3275, 0.7319, 0.8443], ["O", "1a", 0.4377, 0.7335, 0.3527], ["O", "1a", 0.5942, 0.0636, 0.8574], ["O", "1a", 0.8142, 0.1076, 0.3359], ["O", "1a", 0.9474, 0.4681, 0.8526]], "relaxed_in": "r²SCAN+U (U = 2.5 eV on Fe)", "starting_structure": "a calculated one from the Alexandria database"}, "values": {"sites": {"Li1": {"Vzz_1e21_V_per_m2": 0.074, "asymmetry": 0.14, "Vzz_axis": "at 59° to its shortest bond (to O)", "isotope": "7Li", "quadrupole_coupling_size_MHz": 0.072, "highest_NQR_line_MHz": 0.036}, "Li2": {"Vzz_1e21_V_per_m2": 0.144, "asymmetry": 0.26, "Vzz_axis": "at 79° to its shortest bond (to O)", "isotope": "7Li", "quadrupole_coupling_size_MHz": 0.14, "highest_NQR_line_MHz": 0.071}, "Fe": {"Vzz_1e21_V_per_m2": 0.89, "asymmetry": 0.81}, "Te": {"Vzz_1e21_V_per_m2": -12.2, "asymmetry": 0.08}, "O1": {"Vzz_1e21_V_per_m2": 13.2, "asymmetry": 0.47, "isotope": "17O", "quadrupole_coupling_size_MHz": 8.19, "highest_NQR_line_MHz": 2.36}, "O2": {"Vzz_1e21_V_per_m2": 12.4, "asymmetry": 0.58, "isotope": "17O", "quadrupole_coupling_size_MHz": 7.65, "highest_NQR_line_MHz": 2.17}, "O3": {"Vzz_1e21_V_per_m2": 12.9, "asymmetry": 0.47, "isotope": "17O", "quadrupole_coupling_size_MHz": 7.96, "highest_NQR_line_MHz": 2.3}, "O4": {"Vzz_1e21_V_per_m2": 12.9, "asymmetry": 0.22, "isotope": "17O", "quadrupole_coupling_size_MHz": 7.99, "highest_NQR_line_MHz": 2.37}, "O5": {"Vzz_1e21_V_per_m2": 13.9, "asymmetry": 0.15, "isotope": "17O", "quadrupole_coupling_size_MHz": 8.58, "highest_NQR_line_MHz": 2.56}, "O6": {"Vzz_1e21_V_per_m2": 12.3, "asymmetry": 0.47, "isotope": "17O", "quadrupole_coupling_size_MHz": 7.61, "highest_NQR_line_MHz": 2.19}}}, "ground_state": {"method": "r²SCAN+U", "program": "dft", "energy_above_hull_meV_per_atom": 102, "magnetic_order": "antiferromagnetic", "kind_of_order_is_decided_in_this_method": false}, "notes_on_the_results": {"notes": ["Where the asymmetry is near 1, Vzz's sign and axis say little.", "The remaining notes are on the crystal's structure and ground state.", "The crystal's relaxation began in space group R3 with 10 atoms in the primitive cell, and didn't keep that symmetry.", "The magnetic order is undecided, since the states that were compared may fill their orbitals differently.", "Against the structure on which the magnetic orders were first compared, the lowest one's relaxation strains the crystal by up to 3.0% and shifts atoms by up to 0.06 Å.", "The electrons with a U may settle in several states, and this is the lowest that a search found in this cell."]}, "run_times": {"this_property": ["r²SCAN+U single point with electric field gradients (20 atoms, 500 k-points, spin-polarised): 89 s on 16 vCPUs (AMD EPYC)."]}}